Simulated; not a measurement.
{"formula": "C4H14Cl2NO8Sm", "space_group": "P2_1", "property": "orbital make-up of the electronic states", "method": {"name": "r²SCAN+rVV10, with Löwdin's projections of the states", "program": "our DFT code", "known_error": "In our tests on 61 crystals, our DFT code and VASP agreed within 0.05 eV on a centre and 1 point on a share nine times in ten, but another choice of orbitals often changes a share by 10 to 60% of itself, and typically moves a centre by 0.1 eV, or by 0.3 for an early metal's d and 0.7 for a metal's p."}, "notes": ["Our DFT code projects the states on free atoms' orbitals, made orthogonal by Löwdin's method, and our own script averages over energy, so counts and shares are approximate.", "A shell's centre is the mean energy of the middle 80% of its filled states, over all its element's atoms, and its marks are the means around their 10% and 90% points. Its count includes its share of the bonds, so a formally empty shell has one too.", "What a shell has below the lowest energy that is counted, as in the 2s bands of N, O and F, is left out, so its count can be short.", "Energies are from the valence-band top, and states are counted down to −12 eV. A shell may have gaps between its marks, so its centre is a mean and needn't be a level. Weight in a distant band can pull a mark far out, and the centre too.", "The shares of the highest filled and the lowest empty state are means over any states that are degenerate with them. Those within 0.3 eV can differ, since a flatter band nearby can outweigh that state.", "The rest of the states lies in shells that aren't named, such as most elements' outer s, or in no orbital, as between the atoms. Most metals' empty p shells aren't projected on, so their neighbours' counts and shares take in part of that weight.", "The d shell of Sm is wide enough to take in part of the neighbours' states, so its weight in the filled states can be too high.", "The remaining notes are on the crystal's structure and ground state.", "Sm is calculated as trivalent, with its 4f electrons held in the core, so their moment and levels are left out. Its PAW file is pslibrary's, regenerated with an added f projector that was set by agreement with VASP.", "Sm's empty 4f level may really lie below the conduction band, and narrow the gap.", "The gap in r²SCAN+rVV10 is usually too narrow, unless a real 4f level lies inside it."], "structure": {"cell": {"a": 9.019, "b": 7.321, "c": 9.201, "beta": 91.35}, "sites": [["N", "2a", 0.156, 0.0162, 0.2838], ["H", "2a", 0.0613, 0.0211, 0.2182], ["H", "2a", 0.1228, 1.0145, 0.3903], ["H", "2a", 0.1569, 0.7349, 0.2577], ["H", "2a", 0.1667, 0.4221, 0.2597], ["H", "2a", 0.1839, 0.7203, 0.6525], ["H", "2a", 0.1706, 0.0345, 0.6852], ["H", "2a", 0.2212, 0.1289, 0.2672], ["H", "2a", 0.2194, 0.4095, 0.0978], ["H", "2a", 0.2066, 0.8813, 0.0184], ["H", "2a", 0.2443, 0.5835, 0.7702], ["H", "2a", 0.2391, 0.3486, 0.4854], ["H", "2a", 0.2331, 0.1751, 0.7984], ["H", "2a", 0.3402, 0.7175, 0.068], ["H", "2a", 0.3837, 0.2609, 0.5584], ["Sm", "2a", 0.4837, 0.8846, 0.717], ["C", "2a", 0.2376, 0.8458, 0.2499], ["C", "2a", 0.2967, 0.8516, 0.0969], ["C", "2a", 0.3575, 0.8114, 0.3666], ["C", "2a", 0.4191, 0.9905, 0.0764], ["O", "2a", 0.254, 0.4043, 0.2001], ["O", "2a", 0.2617, 0.073, 0.7361], ["O", "2a", 0.2747, 0.6768, 0.7004], ["O", "2a", 0.3426, 0.3178, 0.4703], ["O", "2a", 0.3534, 0.9016, 0.4813], ["O", "2a", 0.4483, 0.0998, 0.1791], ["O", "2a", 0.4517, 0.6895, 0.3388], ["O", "2a", 0.4849, 0.9897, 0.9577], ["Cl", "2a", 0.0088, 0.3976, 0.425], ["Cl", "2a", 0.1253, 0.3962, 0.8969]], "relaxed_in": "r²SCAN+rVV10", "starting_structure": "a measured one from the Crystallography Open Database"}, "values": {"filled_shells": {"N 2p": {"electrons_per_atom": 3.9, "centre_eV": -7.03, "lower_mark_eV": -8.8, "upper_mark_eV": -3.8}, "H 1s": {"electrons_per_atom": 0.5, "centre_eV": -5.92, "lower_mark_eV": -8.3, "upper_mark_eV": -2.6}, "Sm 5d": {"electrons_per_atom": 1.1, "centre_eV": -3.81, "lower_mark_eV": -7.1, "upper_mark_eV": -0.7}, "C 2p": {"electrons_per_atom": 2.4, "centre_eV": -4.92, "lower_mark_eV": -9.0, "upper_mark_eV": -1.7}, "O 2p": {"electrons_per_atom": 4.8, "centre_eV": -3.1, "lower_mark_eV": -7.1, "upper_mark_eV": -0.4}, "Cl 3p": {"electrons_per_atom": 5.6, "centre_eV": -0.49, "lower_mark_eV": -1.4, "upper_mark_eV": -0.2}}, "shares_within_0.3_eV_of_the_valence_band_top_percent": {"Cl 3p": 46, "O 2p": 45, "C 2p": 5, "H 1s": 1, "Sm 5d": 1, "the rest": 2}, "shares_within_0.3_eV_of_the_conduction_band_bottom_percent": {"C 2p": 40, "Sm 5d": 22, "O 2p": 22, "H 1s": 9, "the rest": 7}, "shares_of_the_highest_filled_state_percent": {"Cl 3p": 46, "O 2p": 42, "C 2p": 9, "H 1s": 1, "the rest": 2}, "shares_of_the_lowest_empty_state_percent": {"C 2p": 35, "Sm 5d": 22, "O 2p": 18, "H 1s": 14, "the rest": 10}}, "ground_state": {"method": "r²SCAN+rVV10", "program": "our DFT code", "energy_above_hull_meV_per_atom": 59, "magnetic_order_without_4f_moments": "none"}, "notes_on_the_results": {"notes": ["The remaining notes are on the crystal's structure and ground state.", "Its volume ends 5% smaller than in the measured structure from which it began. The calculation leaves out thermal and zero-point expansion."]}, "run_times": {"this_property": ["Our DFT code, r²SCAN+rVV10 single point with density of states (60 atoms, 36 k-points, 288-point k-mesh for the density of states): 3.1 min on 16 vCPUs (AMD EPYC)."]}}